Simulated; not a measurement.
{"formula": "Pt3Cu12Au", "space_group": "P4/mmm", "property": "Mössbauer parameters", "of": {"nucleus": "197Au"}, "method": {"name": "r²SCAN", "program": "dft", "known_error": "Those of linear gold(I) were 11 to 38% too small, and those of square-planar gold(III) up to 1.9 mm/s off, most of all where the measured one is near zero."}, "notes": ["Spin–orbit coupling is left out, which can move the gradients at and beside Pt and Au. In our tests it moved some heavy elements' by next to nothing, and Bi's in Bi₂Se₃ by over half.", "The line was fitted to shifts from −1.47 to +2.45 mm/s, so one outside that range may be further off."], "caution": "Some of these results are doubtful; see the notes after them.", "structure": {"cell": {"a": 3.696, "c": 14.787}, "sites": [["Pt", "1a", 0, 0, 0], ["Pt", "2g", 0, 0, 0.2484], ["Cu", "1c", 0.5, 0.5, 0], ["Cu", "1d", 0.5, 0.5, 0.5], ["Cu", "2h", 0.5, 0.5, 0.2479], ["Cu", "4i", 0, 0.5, 0.124], ["Cu", "4i", 0, 0.5, 0.3718], ["Au", "1b", 0, 0, 0.5]], "relaxed_in": "r²SCAN", "starting_structure": "a calculated one from the Alexandria database"}, "values": {"sites": {"Au": {"isomer_shift_mm_per_s": null, "quadrupole_splitting_mm_per_s": -0.04}}}, "ground_state": {"method": "r²SCAN", "program": "dft", "energy_above_hull_meV_per_atom": 0, "magnetic_order": "none"}, "notes_on_the_results": {"notes": ["The parameters are for atoms at rest. Velocities are for the γ ray of 77.3 keV. The splitting has the sign of eQVzz, for the ground level's tabulated quadrupole moment Q of +547 mb (Stone, IAEA, INDC(NDS)-0833, 2021).", "At Au the isomer shift comes out as +2.55 mm/s.", "At Au, a coarser mesh of k-points changes the quadrupole splitting by 0.04 mm/s.", "So its gradient, in 10²¹ V/m², isn't given as a value: Vzz = −0.36 along c and η = 0.", "By Löwdin's projections in the DFT code, Au's d orbitals hold 9.73 electrons, and dxy + dx²−y² − (dxz + dyz)/2 − dz² is 0.00, with z along the axis of Vzz. These counts move charge from anions to cations, so they compare only between sites with like neighbours, and to about 0.03 electron. A positive imbalance makes Vzz more positive, but uneven p orbitals, which aren't counted, often outweigh it.", "The isomer shift is against a source in Pt, from the density at the nucleus by a straight line that is fitted to the measured shifts of 12 sites. It misses those by nearly a fifth of their range, so the shift isn't given as a value."]}, "run_times": {"this_property": ["r²SCAN single point with electric field gradients (16 atoms, 864 k-points): 2.1 min on 4 vCPUs (Intel Xeon).", "r²SCAN single point with electric field gradients on a coarser k-mesh as a check (16 atoms, 484 k-points): 41 s on 4 vCPUs (Intel Xeon).", "r²SCAN single point (16 atoms, 1,014 k-points): 49 s on 16 vCPUs (Intel Xeon).", "Together these used 24 vCPU-minutes."]}}